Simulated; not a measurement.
{"formula": "Ca2MnO3(PO4)", "space_group": "Cm", "property": "refractive index and optical absorption", "method": {"name": "r²SCAN+U by independent particles, moved to HSE06's gap, without excitons, local fields, phonons or spin–orbit coupling", "program": "dft", "known_error": "We have no test on magnets, and in our tests on 54 other crystals with direct gaps over 1.2 eV, it missed the refractive index measured below the gap by 3% on average."}, "notes": ["In a magnet one shift for all transitions is crude, and those within an ion's own shell, which colour many such crystals, are missing.", "The onsets share the error of HSE06's gap. In our tests on 44 magnetic insulators of 3d metals, HSE06 missed the measured gap, mostly an edge of absorption, by 0.7 eV on average, and was usually too wide.", "The remaining notes are on the crystal's structure and ground state.", "In our tests on oxides, the gap in r²SCAN with a U missed measured ones by 0.5 eV on average, and was about as often too wide as too narrow.", "r²SCAN+U can choose the wrong magnetic order, or give one to a crystal that really has none."], "structure": {"cell": {"a": 6.995, "b": 9.161, "c": 4.756, "beta": 100.64}, "sites": [["Ca", "4b", 0, 0.1949, 0], ["Mn", "2a", 0.287, 0, 0.5837], ["P", "2a", 0.7269, 0, 0.4155], ["O", "2a", 0.1526, 0, 0.2586], ["O", "2a", 0.534, 0, 0.5433], ["O", "2a", 0.8879, 0, 0.6814], ["O", "4b", 0.2318, 0.3622, 0.2339], ["O", "4b", 0.2647, 0.1526, 0.7644]], "relaxed_in": "r²SCAN+U (U = 1.7 eV on Mn)", "starting_structure": "a calculated one from the Open Quantum Materials Database"}, "values": {"refractive_index_at_long_wavelengths": 1.83, "electronic_permittivity": 3.34, "refractive_index_at_589_nm": 1.88, "refractive_index_at_589_nm_by_polarisation": {"at 23° from a": 1.83, "along b": 1.9, "at 34° from c": 1.91}, "birefringence_at_long_wavelengths": 0.07, "birefringence_at_589_nm": 0.078, "abbe_number": 20, "onset_of_direct_absorption_at_1_per_μm_eV": 3.39, "onset_above_band_gap_eV": 0.04, "onset_of_direct_absorption_at_10_per_μm_eV": 3.99, "direct_absorption_at_589_nm_per_μm": 0, "efficiency_of_an_ideal_solar_cell_0.5_μm_thick_by_direct_absorption_percent": 1.7}, "ground_state": {"method": "r²SCAN+U", "program": "dft", "energy_above_hull_meV_per_atom": 141, "magnetic_order": "antiferromagnetic"}, "notes_on_the_results": {"notes": ["Every transition is moved up by 1.40 eV, which makes the least direct gap 3.39 eV, as in HSE06. The band gap in HSE06 is 3.35 eV, and without phonons nothing is absorbed between the two.", "The transition across r²SCAN+U's least direct gap is weak: its Kane energy 2|p|²/m is 0.07 eV, as a mean over polarisations. No transition at that point up to 3.0 eV higher has a mean Kane energy of 1 eV.", "Some polarisation reaches 1 per μm at 3.39 eV, and at 3.49 eV all of them do, a spread of 0.10 eV. The first polarisation lies at 48° from c and the last along b, 90° apart.", "Up to 10 eV, the mean ε₂, smoothed by 0.1 eV, has 8 peaks, of which the lowest in energy and the most prominent are 0.50 at 3.6 eV, 3.2 at 6.2 eV, 3.1 at 8.1 eV and 2.6 at 9.1 eV."]}, "run_times": {"this_property": ["HSE06 single point with band energies (22 atoms, 3×3×3 k-mesh, bands at 5 k-points, spin-polarised): 53 s on 16 vCPUs (AMD EPYC).", "r²SCAN+U single point with independent-particle optics (22 atoms, 144 k-points, 72-point k-mesh for the optics, 177 bands, k·p interpolation between the k-points, spin-polarised): 91 s on 16 vCPUs (AMD EPYC).", "r²SCAN+U single point with independent-particle optics (22 atoms, 144 k-points, 1 k-point for the optics, 62 empty bands, spin-polarised): 57 s on 16 vCPUs (AMD EPYC).", "Together these used 54 vCPU-minutes."]}}